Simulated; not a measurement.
{"formula": "Ag8GeS6", "space_group": "Pna2_1", "property": "point defect", "of": {"defect": "S on Ge's site"}, "method": {"name": "r²SCAN supercell at one k-point, searched from several starting structures in PBEsol, corrected for its size, and set against HSE06's band edges", "program": "VASP 6.6.1, with our DFT code for the band edges and the permittivity, and pydefect 0.10.1 for the correction"}, "notes": ["The remaining notes are on the crystal's structure and ground state.", "r²SCAN puts Cu's and Ag's filled d levels too high, so such a compound's gap is typically 0.6 to 1.1 eV too narrow, and can close."], "caution": "Some of these results are doubtful; see the notes after them.", "structure": {"cell": {"a": 15.187, "b": 7.489, "c": 10.618}, "sites": [["Ag", "4a", 0.0137, 0.0175, 0], ["Ag", "4a", 0.059, 0.2337, 0.2236], ["Ag", "4a", 0.0683, 0.5725, 0.9048], ["Ag", "4a", 0.0911, 0.6064, 0.5825], ["Ag", "4a", 0.1324, 0.2698, 0.7582], ["Ag", "4a", 0.2234, 0.0057, 0.9714], ["Ag", "4a", 0.2305, 0.8765, 0.5755], ["Ag", "4a", 0.2407, 0.6353, 0.7945], ["Ge", "4a", 0.1234, 0.7317, 0.2372], ["S", "4a", 0.004, 0.7274, 0.1164], ["S", "4a", 0.1139, 0.8259, 0.7549], ["S", "4a", 0.1204, 0.2709, -0.0056], ["S", "4a", 0.1217, 0.4942, 0.3631], ["S", "4a", 0.1276, 0.9727, 0.3612], ["S", "4a", 0.2402, 0.7286, 0.1125]], "relaxed_in": "r²SCAN", "starting_structure": "a measured one from the Crystallography Open Database"}, "values": {"host_band_gap_eV": 1.53, "stable_charges": [2, 1, 0], "further_charges_may_be_stable": true, "transition_levels": [{"charges": "+2/+1", "above_valence_band_eV": 0.37, "below_conduction_band_eV": 1.17}, {"charges": "+1/0", "above_valence_band_eV": 0.6, "below_conduction_band_eV": 0.93}], "formation_energy_with_fermi_level_at_valence_band_top_eV": {"+2": 0.6, "+1": 0.97, "0": 1.57}, "formation_energy_with_fermi_level_in_mid_gap_eV": 1.57, "growth_for_these_energies": {"favours_the_defect": "most", "chemical_potentials_from_elements_at_0_K_eV": {"S": -0.04, "Ge": -1.8}, "in_equilibrium_with": ["solid Ag₂S from the Materials Project", "solid AgS₂ (structure by analogy)"]}, "opposite_growth": {"chemical_potentials_from_elements_at_0_K_eV": {"S": -0.53, "Ge": -0.22}, "in_equilibrium_with": ["elemental Ag", "solid Ag₁₀Ge₃S₁₁ (structure by analogy)"], "adds_to_formation_energy_eV": 2.07}, "unpaired_electrons": {"+2": 0, "+1": 1, "0": 0}, "capture_of_a_carrier": {"charge_before": 1, "captures": "electron", "zero_phonon_line_eV": 0.93, "relaxation_energy_eV": 0.39, "mean_phonon_energy_meV": 22, "huang_rhys_factor": null, "classical_barrier_to_nonradiative_capture_eV": 0.19, "emission_peak_if_radiative_eV": 0.54, "emission_width_at_300_K_eV": 0.34}}, "ground_state": {"method": "r²SCAN", "program": "our DFT code", "energy_above_hull_meV_per_atom": 0, "magnetic_order": "none"}, "notes_on_the_results": {"notes": ["Charges from +2 to 0 were calculated, in a supercell of 120 atoms whose images lie 13.0 Å apart. There, at one mean-value k-point, away from Γ, VASP relaxed twelve defect structures with PBEsol, and then, with r²SCAN, the best at each charge that the defect held. A relaxation stops, often at its first step in the second functional, once it is predicted to gain under 4 meV more in the first or 8 meV in the second, and that gain is counted. One that runs out of steps may have up to 50 meV left. The size correction (after Kumagai and Oba) uses a static permittivity taken as 13.6 to 17.6 by axis. In our DFT code's perturbation theory with r²SCAN a polar vibration is too near zero in frequency to fix the permittivity, and that vibration is taken as real and very soft.", "Aligned by the mean electrostatic potential, HSE06's valence-band top lies 0.49 eV below r²SCAN's, and its conduction-band bottom 0.10 eV above r²SCAN's, whose gap is 0.94 eV with the supercell's settings. Unless it is said below, a deep level stays put while those edges move, so its depth changes by that edge's shift.", "At a charge of +2, it has 4 S at 2.03 to 2.09 Å, where Ge had 4 S at 2.22 Å. At a charge of +1, with one unpaired electron and 50% of the atoms' spin on one S, it has 3 S at 2.04 to 2.10 Å, where Ge had 4 S at 2.22 Å (of which 1 S is now 2.75 Å away), and lies 0.3 Å off the site. At a charge of 0, it has 3 S at 2.06 to 2.12 Å, where Ge had 4 S at 2.22 Å (of which 1 S is now 3.11 Å away), and 2 Ag atoms have moved 0.7 to 0.8 Å off their sites.", "At a charge of +1 the defect can capture an electron from the conduction-band bottom, which frees 0.93 eV. The atoms then move, by 12.6 amu^½ Å in mass-weighted distance, and give 0.39 eV to phonons, so the emission peaks at 0.54 eV. Of that relaxation, 0.08 eV is the correction for the cell's size, mostly for the ions' polarisation beyond it. The motion and its forces are only those within the cell. By the forces that set off that motion, the phonons' mean energy is 22 meV, and so the Huang–Rhys factor is 17. That makes the band 0.22 eV wide at half its height in the cold, and 0.34 eV at 300 K. The two states' parabolas cross 0.19 eV up, which is the classical barrier to capture without light. Any error in HSE06's gap passes into these energies. Stiff modes rule the phonons' mean energy, and far softer ones the atoms' motion, so that Huang–Rhys factor can't be trusted. In our tests in GaN, this method's emission peaks were 0.15 to 0.9 eV too low.", "No run was made at a negative charge, since the search stops where PBEsol shows no level of the defect's own for more electrons, so such a state isn't ruled out.", "The level (+2/+1) lies inside r²SCAN's own valence band, and would leave the gap if it moved with that edge to HSE06's. The charge +1 is stable by only 0.12 eV, which is within this method's error, so it may not be stable at all. Only the nearest neighbours are listed, so longer bonds may be left out."], "on_the_method": {"known_error": "This sort of defect wasn't checked systematically, but donors' levels deeper than 0.1 eV were 0.4 eV from measured ones on average, and anion vacancies' 0.6 eV; formation energies were 0.5 eV off for Schottky and Frenkel pairs, nearly all in halides, and a like calculation of neutral oxygen vacancies was 0.8 eV off."}}, "run_times": {"this_property": ["Our DFT code, r²SCAN single point (60 atoms, 12 k-points): 22 s on 16 vCPUs (AMD EPYC).", "Our DFT code, HSE06 single point (60 atoms, 4 k-points): 5.1 min on 32 vCPUs (AMD EPYC).", "Our DFT code, r²SCAN single point with band energies (60 atoms, 16 k-points, bands at 4 k-points): 32 s on 16 vCPUs (AMD EPYC).", "Our DFT code, r²SCAN DFPT Γ-point phonons, permittivity and Born charges with their ground state (60 atoms, 24 k-points, 90-point k-mesh for the density and further k-points of its own for the field's response): 20 min on 32 vCPUs (AMD EPYC).", "pydefect, finite-size charge corrections, 10 runs: 2 to 5 s each on 4 vCPUs (AMD EPYC), summing to 25 s.", "Its runs, timed or not, include those on the perfect crystal, and any on an element, but not those behind its hull of competing phases."]}}